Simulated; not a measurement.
{"formula": "HfZrSnC", "space_group": "P-6m2", "property": "relaxed structure and formation energy", "method": {"name": "r²SCAN", "program": "dft", "known_error": "On alloys and other crystals with few anions or none in our tests, it missed measured formation enthalpies by 0.05 eV per atom and volumes by 1.5% on average. Its competing phases and elements may have used any of our builds. Put on one zero, their energies agreed within 0.13 meV per atom in nine of ten, but about one magnetic run in fifty ended in another state."}, "notes": ["A learned potential took the relaxation's first steps, and DFT finished it. No distortion of lower symmetry was looked for, except any that an order of spins or orbitals brings, so the crystal may be unstable against one.", "The values with spin–orbit coupling rest on a further run, with no atom moved. All the others leave it out.", "The hull is built from a list of measured and predicted phases of these elements, in the same method. Most of those were relaxed by a learned potential and then loosely by DFT, which in a few left the potential's cell as it was.", "In our tests the cohesive energies of 22 transition metals missed by 0.4 eV per atom on average, and a compound carries its elements' errors in proportion.", "The states at the Fermi level are averaged over about 0.1 eV.", "A label such as Sn1 counts that element's sites, in the structure's order.", "r²SCAN puts grey tin, the reference for Sn, about 0.1 eV per atom too far below white tin, the metal (against the real difference in Mehl et al., arXiv:2010.07168). So a metal's formation energy can be about 0.1 eV too high for each Sn atom, as our fit to measured intermetallics also finds, with a wide scatter. That changes its energy above the hull only where elemental Sn is a competing phase."], "values": {"formation_energy_eV_per_atom": -0.858, "energy_above_hull_meV_per_atom": 8, "cohesive_energy_eV_per_atom": 6.59, "band_gap_eV": 0.0, "states_at_fermi_level_per_eV_per_atom": 0.39, "unenhanced_sommerfeld_coefficient_mJ_per_K2_per_mol_of_atoms": 0.91, "density_g_per_cm3": 9.39, "volume_Å3_per_atom": 17.7, "magnetic_order": "none", "formation_energy_with_spin_orbit_eV_per_atom": -0.858, "band_gap_with_spin_orbit_eV": 0.0, "states_at_fermi_level_with_spin_orbit_per_eV_per_atom": 0.39, "dimensions_of_bonding": 3, "is_polar": false, "nearest_neighbours_Å": {"Hf–C": 2.27, "Zr–C": 2.33, "Hf–Sn": 3.07, "Zr–Sn": 3.1}, "neighbours": {"Hf": "3 C at 2.27 Å, 3 Sn at 3.07 Å, 3 Zr at 3.14 Å and 6 Hf at 3.35 Å", "Zr": "3 C at 2.33 Å, 3 Sn at 3.10 Å, 3 Hf at 3.14 Å and 6 Zr at 3.35 Å", "Sn1": "6 Zr at 3.10 Å and 6 Sn at 3.35 Å [anticuboctahedron]", "Sn2": "6 Hf at 3.07 Å and 6 Sn at 3.35 Å [anticuboctahedron]", "C": "3 Hf at 2.27 Å and 3 Zr at 2.33 Å [CHf₃Zr₃ octahedron, angles 86 to 95°]"}, "lowest_mixture_of_other_formulas": [{"formula": "Hf3SnC2", "space_group": "P6_3/mmc", "share_of_atoms": 0.5, "formation_energy_eV_per_atom": -0.948, "structure_is_by_analogy": true}, {"formula": "Zr2SnC", "space_group": "P6_3/mmc", "share_of_atoms": 0.333, "formation_energy_eV_per_atom": -0.879, "structure_is_from": "the Materials Project"}, {"formula": "Zr5Sn4", "space_group": "P6_3/mcm", "share_of_atoms": 0.125, "formation_energy_eV_per_atom": -0.65, "structure_is_from": "the Materials Project"}, {"formula": "ZrSn2", "space_group": "Fddd", "share_of_atoms": 0.042, "formation_energy_eV_per_atom": -0.434, "structure_is_from": "the Materials Project"}], "energy_above_that_mixture_meV_per_atom": 8}, "structure": {"cell": {"a": 3.352, "c": 14.553}, "sites": [["Hf", "2g", 0, 0, 0.3364], ["Zr", "2h", "1/3", "2/3", 0.1662], ["Sn", "1a", 0, 0, 0], ["Sn", "1d", "1/3", "2/3", 0.5], ["C", "2i", "2/3", "1/3", 0.2548]], "relaxed_in": "r²SCAN", "before_relaxation": {"source": "a calculated one from the Open Quantum Materials Database", "space_group": "P-6m2", "cell": {"a": 3.357, "c": 14.66}, "sites": [["Hf", "2g", 0, 0, 0.3356], ["Zr", "2h", "1/3", "2/3", 0.166], ["Sn", "1a", 0, 0, 0], ["Sn", "1d", "1/3", "2/3", 0.5], ["C", "2i", "2/3", "1/3", 0.2547]]}}, "notes_on_the_results": {"notes": ["Through its 3 C, Hf shares edges with 3 Zr, and corners with 6 Hf (Hf–C–Hf 95°) and 3 Zr. Through its 3 C, Zr shares edges with 3 Hf, and corners with 3 Hf and 6 Zr (Zr–C–Zr 92°). That count leaves out Sn.", "The formation energy is relative to hcp Hf, ω-Zr (lower in r²SCAN than its usual form), grey Sn and graphite.", "Another structure of this formula, one from OQMD in space group P6_3mc, is level with the crystal, and has nearly the same volume.", "No lower state came from starting with parallel spins."]}, "run_times": {"relaxation_and_ground_state": ["The learned potential PET-MAD, first guess at the structure, which DFT may not use (8 atoms): 17 s on 4 vCPUs (AMD EPYC).", "r²SCAN single point, 5 runs (8 atoms): from 9 s (363 k-points, light settings) to 23 s (900 k-points) on 4 vCPUs (AMD EPYC), summing to 86 s.", "r²SCAN relaxation (8 atoms, 363 k-points, 5 steps): 22 s on 4 vCPUs (AMD EPYC).", "r²SCAN relaxation (8 atoms, 900 k-points, 4 steps): 13 s on 16 vCPUs (AMD EPYC).", "r²SCAN single point with band energies (8 atoms, 432 k-points, bands at 150 k-points): 31 s on 4 vCPUs (AMD EPYC).", "r²SCAN single point with density of states (8 atoms, 162 k-points, 1,296-point k-mesh for the density of states): 23 s on 4 vCPUs (AMD EPYC).", "r²SCAN+SOC single point with density of states (8 atoms, 162 k-points, 1,296-point k-mesh for the density of states): 19 s on 16 vCPUs (AMD EPYC).", "Together these used 20 vCPU-minutes."]}}